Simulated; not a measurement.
{"formula": "Gd2Mo2C3", "space_group": "C2/m", "property": "altermagnetism and spin splitting", "method": {"name": "r²SCAN", "program": "dft", "known_error": "Its classing of a given order agreed with a second analysis for all 137 antiferromagnets in our tests, so it is as sure as the calculated order and structure."}, "notes": ["The remaining notes are on the crystal's structure and ground state.", "r²SCAN can choose the wrong magnetic order in a metal."], "caution": "The crystal's structure or ground state is in some doubt; see the notes after the results.", "values": {"is_altermagnet": false, "largest_spin_moment_within_a_sphere_μB": 6.96}, "structure": {"cell": {"a": 11.896, "b": 3.365, "c": 5.773, "beta": 113.6}, "sites": [["Gd", "4i", 0.3917, 0, 0.1809], ["Mo", "4i", 0.1587, 0, 0.3238], ["C", "2a", 0, 0, 0], ["C", "4i", 0.2497, 0, 0.73]], "relaxed_in": "r²SCAN", "starting_structure": "a measured one from the Crystallography Open Database"}, "ground_state": {"method": "r²SCAN", "program": "dft", "energy_above_hull_meV_per_atom": 0, "magnetic_order": "antiferromagnetic"}, "notes_on_the_results": {"notes": ["In the calculated order, spins are parallel out to 3.55 Å, and opposed in all of the Gd–Gd pairs at 3.60 Å and in all at 3.91 Å. The real crystal's pattern can be another.", "It isn't an altermagnet, since a translation takes one spin's atoms to the other's, which makes the two spins' bands the same at every k-point. None of the orders that were searched is one.", "The remaining notes are on the crystal's structure and ground state.", "Learned potentials relaxed some other structures of this formula and put them higher, and DFT didn't calculate them, so one may still be lower."]}}